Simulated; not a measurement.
{"formula": "Ba4Rh3NbO12", "space_group": "R-3m", "property": "relaxed structure and formation energy", "method": {"name": "r²SCAN", "program": "dft", "known_error": "On oxides and halides in our tests, it missed measured formation enthalpies by 0.07 eV per atom and volumes by 1% on average. Its competing phases and elements may have used any of our builds. Put on one zero, their energies agreed within 0.13 meV per atom in nine of ten, but about one magnetic run in fifty ended in another state."}, "notes": ["A learned potential took the relaxation's first steps, and DFT finished it. No distortion of lower symmetry was looked for, except any that an order of spins or orbitals brings, so the crystal may be unstable against one.", "The hull is built from a list of measured and predicted phases of these elements, in the same method. Most of those were relaxed by a learned potential and then loosely by DFT, which in a few left the potential's cell as it was.", "In our tests the cohesive energies of 22 transition metals missed by 0.4 eV per atom on average, and a compound carries its elements' errors in proportion.", "The states at the Fermi level are averaged over about 0.1 eV.", "A label such as Ba1 counts that element's sites, in the structure's order.", "The formation energy is relative to bcc Ba, fcc Rh, bcc Nb and O₂ molecules.", "Our list of phases has no other structure of this formula, so none was compared."], "values": {"formation_energy_eV_per_atom": -2.292, "energy_above_hull_meV_per_atom": 0, "cohesive_energy_eV_per_atom": 5.54, "band_gap_eV": 0.0, "states_at_fermi_level_per_eV_per_atom": 0.08, "unenhanced_sommerfeld_coefficient_mJ_per_K2_per_mol_of_atoms": 0.2, "density_g_per_cm3": 6.95, "volume_Å3_per_atom": 13.65, "magnetic_order": "none", "dimensions_of_bonding": 3, "is_polar": false, "nearest_neighbours_Å": {"Nb–O": 1.99, "Rh–O": 2.01, "Ba–O": 2.78}, "neighbours": {"Ba1": "12 O (3 at 2.78, 6 at 2.90 and 3 at 2.99 Å) [BaO₁₂ cuboctahedron]", "Ba2": "12 O (9 at 2.89 and 3 at 3.02 Å) [BaO₁₂ anticuboctahedron]", "Rh1": "6 O at 2.01 Å and 2 Rh at 2.47 Å [RhO₆ octahedron, angles 86 to 94°]", "Rh2": "6 O (3 at 2.01 and 3 at 2.04 Å) and 1 Rh at 2.47 Å [RhO₆ octahedron, angles 86 to 92°]", "Nb": "6 O at 1.99 Å [NbO₆ octahedron]", "O1": "2 Rh at 2.01 Å (76° apart) and 4 Ba (1 at 2.78 and 3 at 2.89 Å)", "O2": "1 Nb at 1.99 Å, 1 Rh at 2.04 Å (Nb–O–Rh 179°) and 4 Ba (2 at 2.90, 1 at 2.99 and 1 at 3.02 Å)"}, "shortest_distances_of_other_pairs_Å": {"Ba–Rh": 3.46, "Ba–Nb": 3.59, "Ba–Ba": 3.96}, "lowest_mixture_of_other_formulas": [{"formula": "Ba2RhNbO6", "space_group": "P6_3/mmc", "share_of_atoms": 0.5, "formation_energy_eV_per_atom": -2.687, "structure_is_by_analogy": true}, {"formula": "BaRhO3", "space_group": "Pnma", "share_of_atoms": 0.5, "formation_energy_eV_per_atom": -1.864, "structure_is_from": "our own calculations"}], "energy_above_that_mixture_meV_per_atom": -16}, "structure": {"cell": {"a": 5.776, "c": 28.353}, "sites": [["Ba", "6c", 0, 0, 0.2137], ["Ba", "6c", 0, 0, 0.3709], ["Rh", "3a", 0, 0, 0], ["Rh", "6c", 0, 0, 0.087], ["Nb", "3b", 0, 0, 0.5], ["O", "18h", 0.1584, 0.8416, 0.9565], ["O", "18h", 0.1636, 0.8364, 0.5398]], "relaxed_in": "r²SCAN", "before_relaxation": {"source": "a guess, made by putting other elements into another crystal's structure, and relaxing or resizing it with learned potentials", "space_group": "R-3m", "cell": {"a": 5.766, "c": 28.54}, "sites": [["Ba", "6c", 0, 0, 0.2137], ["Ba", "6c", 0, 0, 0.371], ["Rh", "3a", 0, 0, 0], ["Rh", "6c", 0, 0, 0.0879], ["Nb", "3b", 0, 0, 0.5], ["O", "18h", 0.1575, 0.8425, 0.9562], ["O", "18h", 0.163, 0.837, 0.5396]]}}, "notes_on_the_results": {"notes": ["Through its 12 O, Ba1 shares faces with 7 Ba, 4 Rh and 3 Nb, and corners with 9 Ba and 3 Rh. Through its 12 O, Ba2 shares faces with 7 Ba, 6 Rh and 1 Nb, and corners with 9 Ba and 3 Rh. Through its 6 O, Rh1 shares faces with 6 Ba and 2 Rh, and corners with 6 Ba. Through its 6 O, Rh2 shares faces with 7 Ba and 1 Rh, and corners with 3 Ba and 3 Nb. Through its 6 O, Nb shares faces with 8 Ba, and corners with 6 Rh.", "The relaxed crystal is itself among the listed phases, one built by analogy with a form of Ba₄Ru₃NbO₁₂.", "No lower state came from starting with parallel or opposed spins.", "Any gap is under 0.05 eV. Its Fermi level lies about 0.3 eV below a gap of about 1.6 eV, with 2 holes between them for every 20 atoms."]}, "run_times": {"relaxation_and_ground_state": ["The learned potential PET-MAD, first guess at the structure, which DFT may not use (20 atoms): 10 s on 4 vCPUs (Intel Xeon).", "r²SCAN single point, 12 runs (20 atoms): from 15 s (128 k-points, light settings) to 45 s (108 k-points, spin-polarised, light settings) on 4 vCPUs (AMD EPYC), summing to 5.1 min.", "r²SCAN single point, 5 runs: from 14 s (20 atoms, 392 k-points) to 31 s (40 atoms, 54 k-points, spin-polarised, light settings) on 16 vCPUs (AMD EPYC), summing to 1.8 min.", "r²SCAN relaxation (20 atoms, 196 k-points, 5 steps): 13 s on 16 vCPUs (AMD EPYC).", "r²SCAN single point with band energies (20 atoms, 196 k-points, bands at 98 k-points): 46 s on 16 vCPUs (Intel Xeon).", "Together these used 65 vCPU-minutes."]}}